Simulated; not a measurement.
{"formula": "MnGe(BO3)2", "space_group": "R-3", "property": "electronic permittivity and Born charges", "method": {"name": "HSE06 perturbation theory, with the ions held, on the structure from r²SCAN+U (U = 1.7 eV on Mn), in its magnetic order and averaged over that order's domains", "program": "dft", "known_error": "In our tests of HSE06 on 15 magnetic insulators, beside four in which it gave no value or didn't finish, the electronic permittivity was typically 6% from the measured one, and no crystal's mean error was much over 10%, except in two compounds of Eu, whose values were 20 and 51% too high."}, "notes": ["The indices and the reflectance, at normal incidence, hold well below the gap and above the vibrations, and the polarisability is by Clausius and Mossotti's relation. A single permittivity is a mean over directions, and the single index and the reflectance follow from the mean electronic permittivity. The principal indices are listed lowest first, and the birefringence is their spread.", "Tensors have x along a and y in the plane of a and b, and a Born tensor is that of the atom at its site's listed position, with a row for each direction of the field.", "The structure's stability wasn't tested in HSE06.", "The remaining notes are on the crystal's structure and ground state.", "In our tests on oxides of divalent Mn or Ni, the gap in r²SCAN with a U was mostly too narrow, by up to 1.8 eV.", "r²SCAN+U can choose the wrong magnetic order, or give one to a crystal that really has none."], "structure": {"cell": {"a": 4.635, "c": 14.838}, "sites": [["Mn", "3a", 0, 0, 0], ["Ge", "3b", 0, 0, 0.5], ["B", "6c", 0, 0, 0.2387], ["O", "18f", 0.0218, 0.3873, 0.9081]], "relaxed_in": "r²SCAN+U (U = 1.7 eV on Mn)", "starting_structure": "a calculated one from the Open Quantum Materials Database"}, "values": {"electronic_permittivity": 3.3, "refractive_index": 1.82, "principal_refractive_indices": [1.745, 1.851, 1.851], "birefringence": 0.106, "reflectance_below_the_gap": 0.084, "electronic_polarisability_Å3_per_formula_unit": 9.53, "electronic_permittivity_tensor": [[3.43, 0, 0], [0, 3.43, 0], [0, 0, 3.05]], "born_charges_e": [{"site": "Mn", "mean": 2.56, "tensor": [[2.44, 0.04, 0], [-0.04, 2.44, 0], [0, 0, 2.79]]}, {"site": "Ge", "mean": 4.19, "tensor": [[4.39, -0.23, 0], [0.23, 4.39, 0], [0, 0, 3.78]]}, {"site": "B", "mean": 2.27, "tensor": [[2.93, 0.2, 0], [-0.2, 2.93, 0], [0, 0, 0.96]]}, {"site": "O", "mean": -1.88, "tensor": [[-2.07, -0.53, -0.37], [-0.47, -2.16, 0.11], [-0.32, 0.07, -1.42]]}]}, "ground_state": {"method": "r²SCAN+U", "program": "dft", "energy_above_hull_meV_per_atom": 0, "magnetic_order": "antiferromagnetic"}, "run_times": {"this_property": ["HSE06 single point (20 atoms, 18 k-points, spin-polarised): 16 s on 16 vCPUs (AMD EPYC).", "HSE06 DFPT permittivity and Born charges with their ground state (20 atoms, 18 k-points, further k-points of its own for the field's response, spin-polarised): 4.4 min on 16 vCPUs (AMD EPYC).", "Together these used 74 vCPU-minutes."]}}